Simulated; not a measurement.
{"formula": "Fe5Co6Ga", "space_group": "Immm", "property": "magnetic moments under pressure", "method": {"name": "r²SCAN, from cells of slightly less and more volume with the shape and atoms relaxed, at 0 K", "program": "dft", "known_error": "In our tests of r²SCAN on three strongly magnetic metals, the net moment's fall with pressure was within 12% of the measured one in two of them, but three times too small in YFe₂, and in 29 crystals whose d ln m/d ln V was 1 or more, another meta-GGA found no magnetic order in half, and typically differed by a factor of two in the rest."}, "notes": ["The remaining notes are on the crystal's structure and ground state.", "r²SCAN can give a metal moments that are too large, or that the real one lacks, and can choose the wrong order."], "values": {"log_moment_slope_with_log_volume": 0.31, "hydrostatic_bulk_modulus_GPa": 203}, "structure": {"cell": {"a": 4.017, "b": 5.682, "c": 12.067}, "sites": [["Fe", "2a", 0, 0, 0], ["Fe", "4i", 0, 0, 0.3347], ["Fe", "4j", 0.5, 0, 0.167], ["Co", "4h", 0, 0.257, 0.5], ["Co", "8l", 0, 0.2463, 0.1693], ["Ga", "2d", 0.5, 0, 0.5]], "relaxed_in": "r²SCAN", "starting_structure": "a calculated one from the Alexandria database"}, "ground_state": {"method": "r²SCAN", "program": "dft", "energy_above_hull_meV_per_atom": 0, "magnetic_order": "ferromagnetic"}, "notes_on_the_results": {"notes": ["With 2% less and more volume (steps of 0.02 in ln V), and the shape and atoms relaxed, in the same magnetic order, the pressure changes by +4.24 and −3.87 GPa, which is a bulk modulus of 203 GPa. Each 1% of volume changes a by 0.33%, b by 0.34% and c by 0.33%.", "The integral of the spin density's size, which is 2.33 μB per atom, changes by −0.63% when squeezed and by +0.61% when stretched, so d ln m/d ln V is 0.31. The net moment changes by −0.061 and +0.054 μB per formula unit."]}, "run_times": {"this_property": ["r²SCAN relaxation in a fixed cell, 8 runs (12 atoms, 576 k-points, spin-polarised): from 24 s (1 step) to 46 s (3 steps) on 16 vCPUs (AMD EPYC), summing to 4.5 min."]}}